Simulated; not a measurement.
{"formula": "MgZn2Te3", "space_group": "Cc", "property": "doping limits", "method": {"name": "r²SCAN+rVV10 supercells of the charged native defects, at one k-point, corrected for their size, and set against HSE06's band edges", "program": "VASP 6.6.1, with our DFT code for the band edges and the permittivity, and pydefect 0.10.1 for the correction", "known_error": "Where two crystals' limits differed by 0.75 eV or more, the one with the lower value had reached the higher measured carrier density in 26 of 26 p-type pairs, mostly against three oxides, and 36 of 47 n-type ones, and in wide gaps the limits can be too hopeful by 0.7 eV or more."}, "notes": ["The limits are from vacancies of Mg, Zn and Te; interstitial Mg, Zn and Te; the antisites Te on Mg, Te on Zn, Mg on Te and Zn on Te. Net charges are in brackets, with any spin. With its electrons paired, each is taken at its usual charges, or, if it has none, at growing charges of both signs, up to one that is too great for it, and beyond 4 only as far as its ions' full charges lead. Unpaired electrons are tried where one of those states has a level for them. A listed state needn't be the defect's stable one anywhere in the gap, and at a high charge may include carriers that the host traps beside it. The supercell has 48 atoms, and its images lie 11.6 Å apart. There, at one mean-value k-point, away from Γ, VASP relaxed 90 defect structures with PBEsol, and then, with r²SCAN+rVV10, each defect's best at each charge that it held. A relaxation stops, often at its first step in the second functional, once it is predicted to gain under 4 meV more in the first or 8 meV in the second, and that gain is counted. One that runs out of steps may have up to 50 meV left. The size correction (after Kumagai and Oba) uses a static permittivity of 9.2 to 9.3 by axis.", "A limit is the Fermi level at which the first of these native defects costs nothing, and says nothing of whether a dopant dissolves or is shallow.", "The remaining notes are on the crystal's structure and ground state.", "The gap in r²SCAN+rVV10 is typically 20 to 30% too narrow, by our tests.", "With spin–orbit coupling a gap in r²SCAN+rVV10 is usually too narrow, so it needn't be nearer the real one than the gap without."], "caution": "Some of these results are doubtful; see the notes after them.", "structure": {"cell": {"a": 7.594, "b": 13.187, "c": 7.57, "beta": 109.24}, "sites": [["Mg", "4a", 0, 0.0854, 0], ["Zn", "4a", 0.0005, 0.2537, 0.4993], ["Zn", "4a", 0.0011, 0.417, -0.0005], ["Te", "4a", 0.3681, 0.4094, 0.1139], ["Te", "4a", 0.3702, 0.2424, 0.6284], ["Te", "4a", 0.3875, 0.082, 0.1295]], "relaxed_in": "r²SCAN+rVV10", "starting_structure": "a calculated one from the Alexandria database"}, "values": {"host_band_gap_eV": 2.59, "p_type_limit_above_valence_band_eV": -0.2, "n_type_limit_below_conduction_band_eV": 0.48, "growth_for_these_limits": "the best for each doping"}, "ground_state": {"method": "r²SCAN+rVV10", "program": "our DFT code", "energy_above_hull_meV_per_atom": 15, "magnetic_order": "none"}, "notes_on_the_results": {"notes": ["Aligned by the mean electrostatic potential, HSE06's valence-band top lies 0.27 eV below r²SCAN+rVV10's, and its conduction-band bottom 0.15 eV above r²SCAN+rVV10's, whose gap is 2.17 eV with the supercell's settings. These values leave out spin–orbit coupling, which narrows the ground state's gap by 0.25 eV. The chemical potentials are bounded by the crystal's competing phases, calculated in our DFT code with r²SCAN+rVV10 at 0 K. Any lower form of its own formula is ignored. These energies put the crystal 15 meV per atom above its competing phases of other formulas, which is within the functional's error, so it is taken as level with them, which narrows the chemical potentials' range or fixes them.", "p-type limit: −0.20 eV, counted from the valence-band top into the gap, and so inside the band. Only with the Fermi level there would interstitial Mg (2+) cost nothing. In a gap this wide, the error in that edge leaves it open whether p-type doping is hindered. This is with chemical potentials, counted from the elements at 0 K, of −1.97 eV for Mg, −0.98 eV for Zn and −0.09 eV for Te, in equilibrium with solid MgTe from the Materials Project, solid ZnTe from the Materials Project and solid MgTe₂ from the Materials Project.", "In that growth, with the Fermi level at the valence-band top, the formation energies, in the order in which the donors would pin it, are 0.41 eV for interstitial Mg (2+), 0.56 eV for interstitial Zn (2+), 0.90 eV for Te on Mg (2+), 1.05 eV for Te on Zn (2+), 1.34 eV for the Te vacancy (2+), 3.35 eV for Mg on Te (4+), 3.39 eV for Zn on Te (4+), 3.41 eV for Zn on Te (3+, spin 1/2), 1.18 eV for Te on Mg (+, spin 1/2), 3.75 eV for Mg on Te (3+, spin 1/2), 1.25 eV for Te on Zn (+, spin 1/2), 2.93 eV for Zn on Te (2+), 3.64 eV for Mg on Te (2+), 1.97 eV for interstitial Zn (+, spin 1/2), 2.77 eV for the Te vacancy (+, spin 1/2), 3.79 eV for Zn on Te (+, spin 1/2) and 4.54 eV for Mg on Te (+, spin 1/2). Where a defect costs more at a greater charge, by these energies it never takes that charge with the Fermi level in the gap. Interstitial Mg (2+) has 4 Te at 2.75 Å, 4 Zn at 3.16 to 3.26 Å and 2 Mg at 3.24 to 3.29 Å.", "n-type limit: 0.48 eV, counted from the conduction-band bottom into the gap. With the Fermi level there, the Mg vacancy (2−) costs nothing. This is with chemical potentials, counted from the elements at 0 K, of −0.99 eV for Mg, 0.00 eV for Zn and −1.07 eV for Te, in equilibrium with elemental Zn, solid MgTe from the Materials Project and solid ZnTe from the Materials Project.", "In that growth, with the Fermi level at the conduction-band bottom, the formation energies, in the order in which the acceptors would pin it, are −0.97 eV for the Mg vacancy (2−), −0.92 eV for the Zn vacancy (2−), 1.31 eV for the Te vacancy (3−, spin 1/2), 0.95 eV for the Te vacancy (2−), 1.91 eV for Zn on Te (4−), 1.69 eV for Zn on Te (3−, spin 1/2), 1.25 eV for Zn on Te (2−), 3.23 eV for Mg on Te (4−), 2.92 eV for Mg on Te (3−, spin 1/2), 0.98 eV for the Mg vacancy (−, spin 1/2), 1.05 eV for the Zn vacancy (−, spin 1/2), 2.35 eV for Mg on Te (2−), 2.69 eV for interstitial Te (2−), 1.79 eV for the Te vacancy (−, spin 1/2), 1.79 eV for Zn on Te (−, spin 1/2), 2.91 eV for Mg on Te (−, spin 1/2) and 3.09 eV for interstitial Te (−, spin 1/2). Where a defect costs more at a greater charge, by these energies it never takes that charge with the Fermi level in the gap. For a lower form of interstitial Te (2−) there is only a rough estimate from PBEsol, by which it would pin the Fermi level later. Around the Mg vacancy (2−), its 4 nearest Te (at first 2.77 Å away) move about 0.25 Å inwards.", "HSE06 often falls short in a gap this wide. DD-RSH-CAM, a hybrid whose exact exchange follows the crystal's screening in r²SCAN, puts the band edges 3.1 eV apart, by our DFT code and without spin–orbit coupling. With its edges in place of HSE06's, the same defects would give a p-type limit of −0.01 eV and an n-type limit of 0.83 eV. In our tests on four oxides and nitrides, published n-type limits lay within about 0.2 eV of DD-RSH-CAM's, and three p-type ones between the two hybrids'.", "Te on Mg (4+), Te on Mg (3+), Te on Zn (4+) and Te on Zn (3+) are left out, since each doesn't hold that charge here, and takes electrons from the valence band or from distant atoms. Whether a defect holds a charge was tested only in PBEsol or r²SCAN, so a state that is left out might be held with the Fermi level between r²SCAN's band edge and HSE06's. The p-type limit lies beyond r²SCAN's own band edge, so such a state could pin the Fermi level sooner. A hole or an electron in a wide orbital that is made of a band's own states is taken to move with that band's edge from r²SCAN to HSE06. The formation energies above include that change, which is 0.27 eV for the Mg vacancy (−, spin 1/2) and 0.27 eV for the Zn vacancy (−, spin 1/2)."]}, "run_times": {"this_property": ["Our DFT code, r²SCAN single point, 2 runs (12 atoms): 14 s (3×3×3 k-mesh) and 23 s (5×5×5 k-mesh) on 4 vCPUs.", "Our DFT code, r²SCAN single point with band energies, 3 runs (12 atoms): from 13 s (3×3×3 k-mesh, bands at 5 k-points) to 76 s (4×4×4 k-mesh, bands at 4 k-points) on 4 vCPUs, summing to 1.9 min.", "Our DFT code, HSE06 single point with band energies (12 atoms, 3×3×3 k-mesh, bands at 3 k-points): 2.2 min on 16 vCPUs (AMD EPYC).", "Our DFT code, r²SCAN DFPT Γ-point phonons, permittivity and Born charges with their ground state (12 atoms, 36 k-points, 6×6×6 k-mesh for the density and further k-points of its own for the field's response): 9 s on one H100 GPU.", "pydefect, finite-size charge corrections, 124 runs: 1 to 3 s each on 4 vCPUs, summing to 4.2 min.", "Our DFT code, r²SCAN DFPT permittivity and Born charges with their ground state (12 atoms, 36 k-points, 108-point k-mesh for the density and further k-points of its own for the field's response): 10 min on 4 vCPUs (Intel Xeon 6975P-C).", "Our DFT code, RPA@r²SCAN dielectric matrix at one q-point with its ground state (12 atoms, 1 k-point, 1,493 empty bands, 150 eV screening cutoff): 29 s on 16 vCPUs (AMD EPYC).", "Our DFT code, DD-RSH-CAM single point (12 atoms, 3×3×3 k-mesh): 1.9 min on 16 vCPUs (AMD EPYC).", "Our DFT code, DD-RSH-CAM's screened stand-in single point with band energies (12 atoms, 3×3×3 k-mesh, bands at 3 k-points): 2.5 min on 16 vCPUs (AMD EPYC).", "Its runs, timed or not, include those on the perfect crystal, and any on an element, but not those behind its hull of competing phases."]}}